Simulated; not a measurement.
{"series": "on several surfaces: first HfCp(NMe₂)₃ binds at X–H and loses NMe₂ as HNMe₂; and in this step O₃ adds across a C–C bond of the grafted group's Cp", "what_changes": "the surface", "about": "These values are gathered from the members' own records, and the series may have further members that aren't given here. A pair of members is compared in the methods that have both. The methods disagree on it if two put it in opposite orders, each by more than any stated margin, and it's otherwise too close to tell if one is within that margin. Signs are counted likewise. A percentage is null where the mean size is within the margin. Agreement between methods doesn't show that they're right.", "quantities": [{"quantity": "the barrier from the lowest earlier minimum on the surface to the saddle, in eV", "methods_and_checks": [{"for": ["hydroxylated monoclinic HfO₂(-111), with 2.3 terminal OH and 2.3 bridging OH per nm²"], "about": "Plane-wave PAW DFT on slabs in the DFT code, with no zero-point terms. A learned potential proposed the structures, r²SCAN+rVV10 converged them, and any other method is a single point on those. This sort of step hasn't been checked against measurements. Where 17 of our saddles' energies from the gas were set against experiments, mostly for small molecules on silicon and metals, r²SCAN+rVV10 was off by 0.38 eV on average (70% of their mean size), and too low in 16. On the same structures the error was 0.30 eV (55%) in rev-vdW-DF2, 0.28 eV (51%) in RPBE. RPBE has no dispersion term, so can put a state that dispersion binds, as it does a large adsorbed molecule, far too high. The methods' agreement is therefore also counted without it."}, {"for": ["α-cristobalite SiO₂(101) with 4.9 single silanols per nm²"], "about": "Plane-wave PAW DFT on slabs in the DFT code, with no zero-point terms. A learned potential proposed the structures, r²SCAN+rVV10 converged them, and any other method is a single point on those. This sort of step hasn't been checked against measurements. Where 17 of our saddles' energies from the gas were set against experiments, mostly for small molecules on silicon and metals, r²SCAN+rVV10 was off by 0.38 eV on average (70% of their mean size), and too low in 16. On the same structures the error was 0.30 eV (55%) in rev-vdW-DF2, 0.28 eV (51%) in RPBE. RPBE has no dispersion term, so can put a state that dispersion binds, as it does a large adsorbed molecule, far too high. The methods' agreement is therefore also counted without it. A value “on a cluster” is a hybrid's on the slab, corrected to the named method on a cluster that is cut from it, and so isn't independent of that hybrid's."}], "members": [{"member": "hydroxylated monoclinic HfO₂(-111), with 2.3 terminal OH and 2.3 bridging OH per nm²", "note": "Its own record lists a doubt.", "r²SCAN+rVV10": 0.26, "HSE06-D3(BJ)": 0.45, "rev-vdW-DF2": 0.25, "RPBE": 0.45, "ωB97M-V": 0.6}, {"member": "α-cristobalite SiO₂(101) with 4.9 single silanols per nm²", "note": "Its own record lists a doubt. The program warned of one of its states in HSE06-D3(BJ).", "r²SCAN+rVV10": 0.47, "HSE06-D3(BJ)": 0.63, "rev-vdW-DF2": 0.38, "RPBE": 0.69}], "agreement": {"margin": 0.03, "all methods but RPBE": {"on_each_member's_sign": {"agree": 2, "disagree": 0}, "on_each_pair's_order": {"agree": 1, "disagree": 0}}, "all methods": {"on_each_member's_sign": {"agree": 2, "disagree": 0}, "on_each_pair's_order": {"agree": 1, "disagree": 0}}, "HSE06-D3(BJ) against r²SCAN+rVV10": {"on_each_member's_sign": {"agree": 2, "disagree": 0}, "on_each_pair's_order": {"agree": 1, "disagree": 0}, "mean_difference": 0.175, "mean_absolute_difference_as_percent_of_the_mean_size": 47.9, "mean_absolute_difference_in_changes_between_members_as_percent_of_their_mean_size": 14.3}, "rev-vdW-DF2 against r²SCAN+rVV10": {"on_each_member's_sign": {"agree": 2, "disagree": 0}, "on_each_pair's_order": {"agree": 1, "disagree": 0}, "mean_difference": -0.05, "mean_absolute_difference_as_percent_of_the_mean_size": 13.7, "mean_absolute_difference_in_changes_between_members_as_percent_of_their_mean_size": 38.1}, "RPBE against r²SCAN+rVV10": {"on_each_member's_sign": {"agree": 2, "disagree": 0}, "on_each_pair's_order": {"agree": 1, "disagree": 0}, "mean_difference": 0.205, "mean_absolute_difference_as_percent_of_the_mean_size": 56.2, "mean_absolute_difference_in_changes_between_members_as_percent_of_their_mean_size": 14.3}}}, {"quantity": "the largest rise on the whole way from the reactants to the products, any desorption included, in eV", "methods_and_checks": [{"for": ["hydroxylated monoclinic HfO₂(-111), with 2.3 terminal OH and 2.3 bridging OH per nm²"], "about": "Plane-wave PAW DFT on slabs in the DFT code, with no zero-point terms. A learned potential proposed the structures, r²SCAN+rVV10 converged them, and any other method is a single point on those. This sort of step hasn't been checked against measurements. Where 17 of our saddles' energies from the gas were set against experiments, mostly for small molecules on silicon and metals, r²SCAN+rVV10 was off by 0.38 eV on average (70% of their mean size), and too low in 16. On the same structures the error was 0.30 eV (55%) in rev-vdW-DF2, 0.28 eV (51%) in RPBE. RPBE has no dispersion term, so can put a state that dispersion binds, as it does a large adsorbed molecule, far too high. The methods' agreement is therefore also counted without it."}, {"for": ["α-cristobalite SiO₂(101) with 4.9 single silanols per nm²"], "about": "Plane-wave PAW DFT on slabs in the DFT code, with no zero-point terms. A learned potential proposed the structures, r²SCAN+rVV10 converged them, and any other method is a single point on those. This sort of step hasn't been checked against measurements. Where 17 of our saddles' energies from the gas were set against experiments, mostly for small molecules on silicon and metals, r²SCAN+rVV10 was off by 0.38 eV on average (70% of their mean size), and too low in 16. On the same structures the error was 0.30 eV (55%) in rev-vdW-DF2, 0.28 eV (51%) in RPBE. RPBE has no dispersion term, so can put a state that dispersion binds, as it does a large adsorbed molecule, far too high. The methods' agreement is therefore also counted without it. A value “on a cluster” is a hybrid's on the slab, corrected to the named method on a cluster that is cut from it, and so isn't independent of that hybrid's."}], "members": [{"member": "hydroxylated monoclinic HfO₂(-111), with 2.3 terminal OH and 2.3 bridging OH per nm²", "note": "Its own record lists a doubt.", "r²SCAN+rVV10": 0.26, "HSE06-D3(BJ)": 0.45, "rev-vdW-DF2": 0.25, "RPBE": 0.45, "ωB97M-V": 0.6}, {"member": "α-cristobalite SiO₂(101) with 4.9 single silanols per nm²", "note": "Its own record lists a doubt. The program warned of one of its states in HSE06-D3(BJ).", "r²SCAN+rVV10": 0.47, "HSE06-D3(BJ)": 0.63, "rev-vdW-DF2": 0.38, "RPBE": 0.69}], "agreement": {"margin": 0.03, "all methods but RPBE": {"on_each_member's_sign": {"agree": 2, "disagree": 0}, "on_each_pair's_order": {"agree": 1, "disagree": 0}}, "all methods": {"on_each_member's_sign": {"agree": 2, "disagree": 0}, "on_each_pair's_order": {"agree": 1, "disagree": 0}}, "HSE06-D3(BJ) against r²SCAN+rVV10": {"on_each_member's_sign": {"agree": 2, "disagree": 0}, "on_each_pair's_order": {"agree": 1, "disagree": 0}, "mean_difference": 0.175, "mean_absolute_difference_as_percent_of_the_mean_size": 47.9, "mean_absolute_difference_in_changes_between_members_as_percent_of_their_mean_size": 14.3}, "rev-vdW-DF2 against r²SCAN+rVV10": {"on_each_member's_sign": {"agree": 2, "disagree": 0}, "on_each_pair's_order": {"agree": 1, "disagree": 0}, "mean_difference": -0.05, "mean_absolute_difference_as_percent_of_the_mean_size": 13.7, "mean_absolute_difference_in_changes_between_members_as_percent_of_their_mean_size": 38.1}, "RPBE against r²SCAN+rVV10": {"on_each_member's_sign": {"agree": 2, "disagree": 0}, "on_each_pair's_order": {"agree": 1, "disagree": 0}, "mean_difference": 0.205, "mean_absolute_difference_as_percent_of_the_mean_size": 56.2, "mean_absolute_difference_in_changes_between_members_as_percent_of_their_mean_size": 14.3}}}, {"quantity": "the saddle's energy from the gas, in eV", "methods_and_checks": [{"for": ["hydroxylated monoclinic HfO₂(-111), with 2.3 terminal OH and 2.3 bridging OH per nm²"], "about": "Plane-wave PAW DFT on slabs in the DFT code, with no zero-point terms. A learned potential proposed the structures, r²SCAN+rVV10 converged them, and any other method is a single point on those. This sort of step hasn't been checked against measurements. Where 17 of our saddles' energies from the gas were set against experiments, mostly for small molecules on silicon and metals, r²SCAN+rVV10 was off by 0.38 eV on average (70% of their mean size), and too low in 16. On the same structures the error was 0.30 eV (55%) in rev-vdW-DF2, 0.28 eV (51%) in RPBE. RPBE has no dispersion term, so can put a state that dispersion binds, as it does a large adsorbed molecule, far too high. The methods' agreement is therefore also counted without it."}, {"for": ["α-cristobalite SiO₂(101) with 4.9 single silanols per nm²"], "about": "Plane-wave PAW DFT on slabs in the DFT code, with no zero-point terms. A learned potential proposed the structures, r²SCAN+rVV10 converged them, and any other method is a single point on those. This sort of step hasn't been checked against measurements. Where 17 of our saddles' energies from the gas were set against experiments, mostly for small molecules on silicon and metals, r²SCAN+rVV10 was off by 0.38 eV on average (70% of their mean size), and too low in 16. On the same structures the error was 0.30 eV (55%) in rev-vdW-DF2, 0.28 eV (51%) in RPBE. RPBE has no dispersion term, so can put a state that dispersion binds, as it does a large adsorbed molecule, far too high. The methods' agreement is therefore also counted without it. A value “on a cluster” is a hybrid's on the slab, corrected to the named method on a cluster that is cut from it, and so isn't independent of that hybrid's."}], "members": [{"member": "hydroxylated monoclinic HfO₂(-111), with 2.3 terminal OH and 2.3 bridging OH per nm²", "note": "Its own record lists a doubt.", "r²SCAN+rVV10": -0.03, "HSE06-D3(BJ)": 0.34, "rev-vdW-DF2": -0.02, "RPBE": 0.43, "ωB97M-V": 0.52}, {"member": "α-cristobalite SiO₂(101) with 4.9 single silanols per nm²", "note": "Its own record lists a doubt.", "r²SCAN+rVV10": -0.21, "HSE06-D3(BJ)": 0.21, "rev-vdW-DF2": -0.2, "RPBE": 0.42}], "agreement": {"margin": 0.03, "all methods but RPBE": {"on_each_member's_sign": {"agree": 0, "disagree": 1, "too_close_to_tell": 1}, "on_each_pair's_order": {"agree": 1, "disagree": 0}}, "all methods": {"on_each_member's_sign": {"agree": 0, "disagree": 1, "too_close_to_tell": 1}, "on_each_pair's_order": {"agree": 0, "disagree": 0, "too_close_to_tell": 1}}, "HSE06-D3(BJ) against r²SCAN+rVV10": {"on_each_member's_sign": {"agree": 0, "disagree": 1, "too_close_to_tell": 1}, "on_each_pair's_order": {"agree": 1, "disagree": 0}, "mean_difference": 0.395, "mean_absolute_difference_as_percent_of_the_mean_size": 329.2, "mean_absolute_difference_in_changes_between_members_as_percent_of_their_mean_size": 27.8}, "rev-vdW-DF2 against r²SCAN+rVV10": {"on_each_member's_sign": {"agree": 1, "disagree": 0, "too_close_to_tell": 1}, "on_each_pair's_order": {"agree": 1, "disagree": 0}, "mean_difference": 0.01, "mean_absolute_difference_as_percent_of_the_mean_size": 8.3, "mean_absolute_difference_in_changes_between_members_as_percent_of_their_mean_size": 0.0}, "RPBE against r²SCAN+rVV10": {"on_each_member's_sign": {"agree": 0, "disagree": 1, "too_close_to_tell": 1}, "on_each_pair's_order": {"agree": 0, "disagree": 0, "too_close_to_tell": 1}, "mean_difference": 0.545, "mean_absolute_difference_as_percent_of_the_mean_size": 454.2, "mean_absolute_difference_in_changes_between_members_as_percent_of_their_mean_size": 94.4}}}, {"quantity": "the adsorption energy, in eV", "methods_and_checks": [{"for": ["hydroxylated monoclinic HfO₂(-111), with 2.3 terminal OH and 2.3 bridging OH per nm²"], "about": "Plane-wave PAW DFT on slabs in the DFT code, with no zero-point terms. A learned potential proposed the structures, r²SCAN+rVV10 converged them, and any other method is a single point on those. This sort of step hasn't been checked against measurements. Where 17 of our saddles' energies from the gas were set against experiments, mostly for small molecules on silicon and metals, r²SCAN+rVV10 was off by 0.38 eV on average (70% of their mean size), and too low in 16. On the same structures the error was 0.30 eV (55%) in rev-vdW-DF2, 0.28 eV (51%) in RPBE. RPBE has no dispersion term, so can put a state that dispersion binds, as it does a large adsorbed molecule, far too high. The methods' agreement is therefore also counted without it."}, {"for": ["α-cristobalite SiO₂(101) with 4.9 single silanols per nm²"], "about": "Plane-wave PAW DFT on slabs in the DFT code, with no zero-point terms. A learned potential proposed the structures, r²SCAN+rVV10 converged them, and any other method is a single point on those. This sort of step hasn't been checked against measurements. Where 17 of our saddles' energies from the gas were set against experiments, mostly for small molecules on silicon and metals, r²SCAN+rVV10 was off by 0.38 eV on average (70% of their mean size), and too low in 16. On the same structures the error was 0.30 eV (55%) in rev-vdW-DF2, 0.28 eV (51%) in RPBE. RPBE has no dispersion term, so can put a state that dispersion binds, as it does a large adsorbed molecule, far too high. The methods' agreement is therefore also counted without it. A value “on a cluster” is a hybrid's on the slab, corrected to the named method on a cluster that is cut from it, and so isn't independent of that hybrid's."}], "members": [{"member": "hydroxylated monoclinic HfO₂(-111), with 2.3 terminal OH and 2.3 bridging OH per nm²", "note": "Its own record lists a doubt.", "r²SCAN+rVV10": -0.3, "HSE06-D3(BJ)": -0.1, "rev-vdW-DF2": -0.27, "RPBE": -0.01, "ωB97M-V": -0.08}, {"member": "α-cristobalite SiO₂(101) with 4.9 single silanols per nm²", "note": "Its own record lists a doubt. In its adsorbed state the surface is already a radical, so the gas has begun to react. The program warned of one of its states in HSE06-D3(BJ).", "r²SCAN+rVV10": -0.68, "HSE06-D3(BJ)": -0.42, "rev-vdW-DF2": -0.58, "RPBE": -0.27}], "agreement": {"margin": 0.03, "all methods but RPBE": {"on_each_member's_sign": {"agree": 2, "disagree": 0}, "on_each_pair's_order": {"agree": 1, "disagree": 0}}, "all methods": {"on_each_member's_sign": {"agree": 1, "disagree": 0, "too_close_to_tell": 1}, "on_each_pair's_order": {"agree": 1, "disagree": 0}}, "HSE06-D3(BJ) against r²SCAN+rVV10": {"on_each_member's_sign": {"agree": 2, "disagree": 0}, "on_each_pair's_order": {"agree": 1, "disagree": 0}, "mean_difference": 0.23, "mean_absolute_difference_as_percent_of_the_mean_size": 46.9, "mean_absolute_difference_in_changes_between_members_as_percent_of_their_mean_size": 15.8}, "rev-vdW-DF2 against r²SCAN+rVV10": {"on_each_member's_sign": {"agree": 2, "disagree": 0}, "on_each_pair's_order": {"agree": 1, "disagree": 0}, "mean_difference": 0.065, "mean_absolute_difference_as_percent_of_the_mean_size": 13.3, "mean_absolute_difference_in_changes_between_members_as_percent_of_their_mean_size": 18.4}, "RPBE against r²SCAN+rVV10": {"on_each_member's_sign": {"agree": 1, "disagree": 0, "too_close_to_tell": 1}, "on_each_pair's_order": {"agree": 1, "disagree": 0}, "mean_difference": 0.35, "mean_absolute_difference_as_percent_of_the_mean_size": 71.4, "mean_absolute_difference_in_changes_between_members_as_percent_of_their_mean_size": 31.6}}}, {"quantity": "the reaction energy, in eV", "methods_and_checks": [{"for": ["hydroxylated monoclinic HfO₂(-111), with 2.3 terminal OH and 2.3 bridging OH per nm²"], "about": "Plane-wave PAW DFT on slabs in the DFT code, with no zero-point terms. A learned potential proposed the structures, r²SCAN+rVV10 converged them, and any other method is a single point on those. This sort of step hasn't been checked against measurements. Where 17 of our saddles' energies from the gas were set against experiments, mostly for small molecules on silicon and metals, r²SCAN+rVV10 was off by 0.38 eV on average (70% of their mean size), and too low in 16. On the same structures the error was 0.30 eV (55%) in rev-vdW-DF2, 0.28 eV (51%) in RPBE. RPBE has no dispersion term, so can put a state that dispersion binds, as it does a large adsorbed molecule, far too high. The methods' agreement is therefore also counted without it."}, {"for": ["α-cristobalite SiO₂(101) with 4.9 single silanols per nm²"], "about": "Plane-wave PAW DFT on slabs in the DFT code, with no zero-point terms. A learned potential proposed the structures, r²SCAN+rVV10 converged them, and any other method is a single point on those. This sort of step hasn't been checked against measurements. Where 17 of our saddles' energies from the gas were set against experiments, mostly for small molecules on silicon and metals, r²SCAN+rVV10 was off by 0.38 eV on average (70% of their mean size), and too low in 16. On the same structures the error was 0.30 eV (55%) in rev-vdW-DF2, 0.28 eV (51%) in RPBE. RPBE has no dispersion term, so can put a state that dispersion binds, as it does a large adsorbed molecule, far too high. The methods' agreement is therefore also counted without it. A value “on a cluster” is a hybrid's on the slab, corrected to the named method on a cluster that is cut from it, and so isn't independent of that hybrid's."}], "members": [{"member": "hydroxylated monoclinic HfO₂(-111), with 2.3 terminal OH and 2.3 bridging OH per nm²", "note": "Its own record lists a doubt.", "r²SCAN+rVV10": -1.19, "HSE06-D3(BJ)": -1.19, "rev-vdW-DF2": -0.97, "RPBE": -0.38, "ωB97M-V": -1.29}, {"member": "α-cristobalite SiO₂(101) with 4.9 single silanols per nm²", "note": "Its own record lists a doubt.", "r²SCAN+rVV10": -1.06, "HSE06-D3(BJ)": -1.16, "rev-vdW-DF2": -0.83, "RPBE": -0.17}], "agreement": {"margin": 0.03, "all methods but RPBE": {"on_each_member's_sign": {"agree": 2, "disagree": 0}, "on_each_pair's_order": {"agree": 0, "disagree": 0, "too_close_to_tell": 1}}, "all methods": {"on_each_member's_sign": {"agree": 2, "disagree": 0}, "on_each_pair's_order": {"agree": 0, "disagree": 0, "too_close_to_tell": 1}}, "HSE06-D3(BJ) against r²SCAN+rVV10": {"on_each_member's_sign": {"agree": 2, "disagree": 0}, "on_each_pair's_order": {"agree": 0, "disagree": 0, "too_close_to_tell": 1}, "mean_difference": -0.05, "mean_absolute_difference_as_percent_of_the_mean_size": 4.4, "mean_absolute_difference_in_changes_between_members_as_percent_of_their_mean_size": 76.9}, "rev-vdW-DF2 against r²SCAN+rVV10": {"on_each_member's_sign": {"agree": 2, "disagree": 0}, "on_each_pair's_order": {"agree": 1, "disagree": 0}, "mean_difference": 0.225, "mean_absolute_difference_as_percent_of_the_mean_size": 20.0, "mean_absolute_difference_in_changes_between_members_as_percent_of_their_mean_size": 7.7}, "RPBE against r²SCAN+rVV10": {"on_each_member's_sign": {"agree": 2, "disagree": 0}, "on_each_pair's_order": {"agree": 1, "disagree": 0}, "mean_difference": 0.85, "mean_absolute_difference_as_percent_of_the_mean_size": 75.6, "mean_absolute_difference_in_changes_between_members_as_percent_of_their_mean_size": 61.5}}}]}